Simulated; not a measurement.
{"formula": "In6Bi", "space_group": "R-3", "property": "orbital make-up of the electronic states", "method": {"name": "r²SCAN, with Löwdin's projections of the states", "program": "our DFT code", "known_error": "In our tests on 61 crystals, our DFT code and VASP agreed within 0.05 eV on a centre and 1 point on a share nine times in ten, but another choice of orbitals often changes a share by 10 to 60% of itself, and typically moves a centre by 0.1 eV, or by 0.3 for an early metal's d and 0.7 for a metal's p."}, "notes": ["Our DFT code projects the states on free atoms' orbitals, made orthogonal by Löwdin's method, and our own script averages over energy, so counts and shares are approximate.", "A shell's centre is the mean energy of the middle 80% of its filled states, over all its element's atoms, and its marks are the means around their 10% and 90% points. Its count includes its share of the bonds, so a formally empty shell has one too.", "Energies are from the Fermi level, and states are counted down to −17 eV. A shell may have gaps between its marks, so its centre is a mean and needn't be a level. Weight in a distant band can pull a mark far out, and the centre too.", "Densities of states are of both spins, and are converged to about 5%, except beside narrow peaks and in dips. Those at the Fermi level are averaged over about 0.1 eV, so beside a steep edge they take in its tail.", "The rest of the states lies in shells that aren't named, such as most elements' outer s, or in no orbital, as between the atoms.", "These states are calculated without spin–orbit coupling, which would split Bi 6p and In 5p."], "caution": "The crystal's structure or ground state is in some doubt; see the notes after the results.", "structure": {"cell": {"a": 14.603, "c": 3.164}, "sites": [["In", "18f", 0.0564, 0.2489, 1.0423], ["Bi", "3a", 0, 0, 0]], "relaxed_in": "r²SCAN", "starting_structure": "a calculated one from the Alexandria database"}, "values": {"filled_shells": {"In 5s": {"electrons_per_atom": 1.3, "centre_eV": -4.62, "lower_mark_eV": -8.2, "upper_mark_eV": -1.1}, "In 5p": {"electrons_per_atom": 1.7, "centre_eV": -3.46, "lower_mark_eV": null, "upper_mark_eV": -0.5}, "Bi 6s": {"electrons_per_atom": 1.8, "centre_eV": -10.69, "lower_mark_eV": -12.2, "upper_mark_eV": -4.7}, "Bi 6p": {"electrons_per_atom": 3.0, "centre_eV": -2.76, "lower_mark_eV": -6.5, "upper_mark_eV": -0.6}}, "states_at_the_fermi_level_per_eV_per_atom": 0.46, "mean_states_per_eV_per_atom_in_ranges_from_the_fermi_level": {"−1.5 to 0 eV": 0.47, "−0.3 to 0 eV": 0.49, "0 to 0.3 eV": null, "0 to 1.5 eV": 0.47}, "shares_at_the_fermi_level_percent": {"In 5p": 55, "In 5s": 22, "Bi 6p": 20, "Bi 6s": 2, "the rest": 2}, "states_at_the_fermi_level_per_eV_per_atom_of_its_element": {"In 5s": 0.12, "In 5p": 0.3, "Bi 6s": 0.057, "Bi 6p": 0.64}}, "ground_state": {"method": "r²SCAN", "program": "our DFT code", "energy_above_hull_meV_per_atom": 52, "magnetic_order": "none"}, "notes_on_the_results": {"notes": ["Part of In 5p lies far down, among the s bands, which pull its lower mark down to −8.2 eV, so that isn't given as a value.", "No value is given for the mean density of states from 0 to 0.3 eV, since the k-mesh may be too coarse for it.", "Within 1.5 eV of the Fermi level the density of states, per eV and atom and averaged over about 0.1 eV, is highest (0.52) at +1.25 eV. Within 1.5 eV of the Fermi level it is lowest (0.41) at −0.45 eV.", "The remaining notes are on the crystal's structure and ground state.", "The crystal's relaxation moved far from the starting structure."]}, "run_times": {"this_property": ["Our DFT code, r²SCAN single point with density of states (7 atoms, 12×12×12 k-mesh, 21×21×21 k-mesh for the density of states): 78 s on 16 vCPUs (AMD EPYC)."]}}